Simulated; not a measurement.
{"formula": "Tl3YBi2Se6", "space_group": "C2/m", "property": "electric field gradients and quadrupole couplings", "method": {"name": "r²SCAN+rVV10", "program": "dft", "known_error": "In our tests on 74 crystals, 83 quadrupole couplings of various elements lay typically 10% from the measured ones, and within 25% four times in five, though small ones can be far off."}, "notes": ["The gradients are for atoms at rest. Vzz is the tensor's principal value of largest size. A coupling is the size of eQVzz/h, for the isotope's tabulated quadrupole moment Q (Stone, IAEA, INDC(NDS)-0833, 2021, and for Bi arXiv:2503.19488). A site's number counts its element's sites in the structure's order. The gradients are calculated with harder PAW data than usual, which can change the gradients at elements other than Bi by about a tenth.", "Spin–orbit coupling is left out, which can move the gradients at and beside Tl and Bi. In our tests it moved some heavy elements' by next to nothing, and Bi's in Bi₂Se₃ by over half.", "The remaining notes are on the crystal's structure and ground state.", "The ground state's two gaps alone don't show whether spin–orbit coupling has inverted the bands.", "Without spin–orbit coupling, the gap in r²SCAN+rVV10 of a compound of Pb, Bi or Po can be far wider than the real one, as it is in PbTe and Bi₂Te₃.", "With spin–orbit coupling a gap in r²SCAN+rVV10 is usually too narrow, unless the bands are inverted, so it needn't be nearer the real one than the gap without."], "structure": {"cell": {"a": 7.307, "b": 12.654, "c": 7.97, "beta": 107.79}, "sites": [["Tl", "2a", 0, 0, 0], ["Tl", "4g", 0, 0.3326, 0], ["Y", "2d", 0, 0.5, 0.5], ["Bi", "4h", 0, 0.1665, 0.5], ["Se", "4i", 0.2448, 0, 0.7134], ["Se", "8j", 0.2343, 0.3368, 0.7135]], "relaxed_in": "r²SCAN+rVV10", "starting_structure": "a calculated one from the Alexandria database"}, "values": {"sites": {"Tl1": {"Vzz_1e21_V_per_m2": -5.92, "asymmetry": 0.56}, "Tl2": {"Vzz_1e21_V_per_m2": -5.67, "asymmetry": 0.24}, "Y": {"Vzz_1e21_V_per_m2": 1.12, "asymmetry": 0.08}, "Bi": {"Vzz_1e21_V_per_m2": -3.07, "asymmetry": 0.04, "Vzz_axis": "at 56° to its shortest bond (to Se)", "isotope": "209Bi", "quadrupole_coupling_size_MHz": 31.3, "highest_NQR_line_MHz": 5.22}, "Se1": {"Vzz_1e21_V_per_m2": -13.9, "asymmetry": 0.01}, "Se2": {"Vzz_1e21_V_per_m2": -13.7, "asymmetry": 0.02}}}, "ground_state": {"method": "r²SCAN+rVV10", "program": "dft", "energy_above_hull_meV_per_atom": 2, "magnetic_order": "none"}, "notes_on_the_results": {"notes": ["By Löwdin's projections, Bi's p orbital along the axis of Vzz holds 0.76 electrons, and the two across it 0.75 each on average. These counts move charge from anions to cations, so they compare only between sites with like neighbours, and to about 0.03 electron. In our tests an imbalance of under 0.2 electron followed the gradient poorly."]}, "run_times": {"this_property": ["r²SCAN+rVV10 single point with electric field gradients (12 atoms, 5×5×5 k-mesh, 800 eV cutoff): 60 s on 16 vCPUs (Intel Xeon).", "r²SCAN+rVV10 single point (12 atoms, 5×5×5 k-mesh): 19 s on 16 vCPUs (Intel Xeon).", "Together these used 21 vCPU-minutes."]}}